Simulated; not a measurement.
{"material": "amorphous Hf₅₂Ta₃₈Sr₁₀ oxide", "family": "amorphous high-κ oxides", "design": {"base": "Hf", "second": "Sr", "second_percent": 10, "third": "Ta", "third_percent": 38, "fourth": null, "fourth_percent": 0, "nitrogen": 0}, "nominal_atomic_percent": {"Hf": 16.83, "O": 67.64, "Sr": 3.24, "Ta": 12.3}, "method": "The learned potential PET-MAD-S 1.6 cooled 6 melts of about 98 atoms (starting temperature 4300 to 4500 K) at 95 to 99 K/ps, with its pressure corrected to DFT's, to 45% of their starting temperature, and then to 300 K in a few ps. r²SCAN+rVV10 then relaxed each glass's atoms and volume at 0 K. Springs kept the hot anions from pairing. So fast a quench leaves more disorder than a real glass has, and the composition may really crystallise or unmix. VASP then calculated the cells in r²SCAN+rVV10 at one k-point, without spin. A cell counts as relaxed if no force is over 0.15 eV/Å. A learned potential proposes how the ions follow a strain or a field, and directions in which it slides are pinned. That can leave one cell's modulus a fifth too high. The moduli are Voigt's averages, an upper bound. Neighbours are counted within 1.32 times the cation's usual distance to its three nearest anions, and their means are over the cations. The mean bond length averages each kind of bond's median. The formation energy is from the elements' crystals and molecules, whose runs had their own cutoff and k-meshes, with no correction. The electrons' responses are plain r²SCAN's. The spectrum is of independent electrons on a finer mesh, with the empty bands raised by HSE06's shift. Tauc's line is fitted where α is 30,000 to 200,000 per cm, and no gap is given where it ends well below the cells' lowest transitions. The index is at 633 nm, from ε∞ in a finite field, with that spectrum's dispersion.", "check_against_measurements": {"summary": "Against measurements on dense films and bulk glasses of oxides and oxynitrides, this method's mean error, and its root-mean-square error in a change, were: density 1% low and 5% (45 cases); Young's modulus 18% low and 21% (29 cases); index 1% high and 3% (34 cases); dielectric constant κ 3% low and 37% (76 cases); Tauc gap 13% low and 23% (31 cases, and 1 with no value). Over amorphous materials of all sorts, they were 1% high and 2% for 50 bond lengths, and 1% high and 13% for 53 coordination numbers. No formation energy or thermal conductivity was compared.", "properties": {"density": {"bar": "met", "least_change_taken_as_resolved": "12%"}, "Young's modulus": {"bar": "missed, with an error in a change of 21% (23% among films), against a bar of 11% and 64% for predicting no change", "least_change_taken_as_resolved": "26%"}, "refractive index": {"bar": "missed, with an error in a change of 4.1% among films, against a bar of 3.5% and 19% for predicting no change", "least_change_taken_as_resolved": "7%"}, "dielectric constant κ": {"bar": "missed, with an error in a change of 37% (45% among films), against a bar of 15% and 90% for predicting no change", "least_change_taken_as_resolved": "57%"}, "Tauc gap": {"bar": "missed, with an error in a change of 23%, against a bar of 9% and 39% for predicting no change", "least_change_taken_as_resolved": "26%"}, "mean bond length": {"bar": "missed, with an error in a change of 2.7% among films, against a bar of 2% and 22% for predicting no change", "least_change_taken_as_resolved": "4%"}, "mean coordination number": {"bar": "missed, with an error in a change of 13% (15% among films), against a bar of 10% and 69% for predicting no change", "least_change_taken_as_resolved": "17%"}}}, "density_g_per_cm3": {"mean": 8.264, "standard_error": 0.112, "cells": 6}, "youngs_modulus_gpa": {"mean": 117.681, "standard_error": 8.043, "cells": 5}, "refractive_index": {"mean": 2.058, "standard_error": 0.024, "cells": 4}, "static_dielectric_constant": {"mean": 17.878, "standard_error": 1.119, "cells": 4}, "tauc_gap_ev": {"mean": 4.942, "standard_error": 0.117, "cells": 4}, "mean_coordination": {"mean": 6.268, "standard_error": 0.084, "cells": 6}, "mean_bond_length_angstrom": {"mean": 2.133, "standard_error": 0.009, "cells": 6}, "formation_energy_ev_per_atom": {"mean": -3.421, "standard_error": 0.011, "cells": 6}, "reuss_lower_bound_on_youngs_modulus_gpa": 107.198, "neighbours": {"Hf": {"O": {"number": 6.273, "median_distance_angstrom": 2.108}}, "O": {"Hf": {"number": 1.564, "median_distance_angstrom": 2.108}, "Sr": {"number": 0.383, "median_distance_angstrom": 2.666}, "Ta": {"number": 1.053, "median_distance_angstrom": 1.977}}, "Sr": {"O": {"number": 8.0, "median_distance_angstrom": 2.666}}, "Ta": {"O": {"number": 5.806, "median_distance_angstrom": 1.977}}}, "spectrum": {"note": "Near and below the gap it includes the defect states that so fast a quench leaves.", "photon_energy_ev": [3.9, 4.4, 4.9, 5.4, 5.9, 6.4, 6.9, 7.4, 7.9], "epsilon_2": [0.0, 0.004, 0.018, 0.359, 1.385, 2.923, 3.965, 4.729, 4.974]}, "notes_on_the_results": {"remarks": ["Cell 4 gave no elastic constants. They came out unstable, which this method's noise can cause.", "HSE06's highest filled and lowest empty levels at Γ, which may be a defect's, lie 4.97, 5.08, 4.45, 4.98 eV apart in the cells. It puts the six levels on each side of the gap 1.08 eV further apart, on average, than r²SCAN does.", "Tauc's line is fitted to the cells' mean r²SCAN spectrum of independent electrons, raised by that much, where α is 30,000 to 200,000 cm⁻¹. α first reaches 10,000 cm⁻¹ at 5.15 eV and 100,000 cm⁻¹ at 5.75 eV.", "The cells' own indices are 2.119, 2.063, 2.045, 2.003, and those cells' mean density is 8.286 g/cm³."]}, "run_times": ["melt and quench on the learned potential PET-MAD-S 1.6 (with VASP's single points, to correct its pressure), 6 runs (96 to 99 atoms): 6,117 to 9,545 s each on 4 vCPUs (AMD EPYC).", "r²SCAN+rVV10 relaxation in VASP, 6 runs (96 to 99 atoms): 491 to 3,082 s each on 16 vCPUs (AMD EPYC, Intel Xeon).", "r²SCAN response to a field in VASP, 4 runs (96 to 99 atoms): 938 to 2,669 s each on 16 vCPUs (AMD EPYC, Intel Xeon).", "r²SCAN+rVV10 force constants in VASP, 4 runs (96 to 99 atoms): 592 to 1,212 s each on 16 vCPUs (AMD EPYC, Intel Xeon).", "r²SCAN+rVV10 elastic constants in VASP, 5 runs (96 to 99 atoms): 1,039 to 1,866 s each on 16 vCPUs (AMD EPYC).", "HSE06 levels in VASP, 4 runs (96 to 99 atoms): 264 to 389 s each on 16 vCPUs (AMD EPYC).", "r²SCAN optical spectrum in VASP, 4 runs (96 to 99 atoms): 668 to 1,551 s each on 16 vCPUs (AMD EPYC, Intel Xeon).", "r²SCAN response to a field in VASP (again, by damped steps, as the Born charges had missed their sum rule) (99 atoms): 2,229 s on 16 vCPUs (Intel Xeon).", "r²SCAN+rVV10 elastic constants in VASP, with no result: 2,157 s on 16 vCPUs (AMD EPYC)."]}